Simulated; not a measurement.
{"formula": "Hf2Ni2GaSb", "space_group": "I-42d", "property": "band gap under pressure", "method": {"name": "r²SCAN, from cells of slightly less and more volume with the shape and atoms relaxed, at 0 K", "program": "dft", "known_error": "In our tests of r²SCAN on nine mostly stiff crystals without moments, the gap's dE/d ln V was on average 1.0 eV from the measured one and its dE/dP 7 meV per GPa, though a soft crystal's error per GPa can be many times that."}, "notes": ["The slopes leave out spin–orbit coupling, which can change them.", "The remaining notes are on the crystal's structure and ground state.", "In an intermetallic compound, boride, carbide or silicide of a transition metal, the gap in r²SCAN can be too wide as well as too narrow."], "caution": "Some of these results are doubtful; see the notes after them.", "structure": {"cell": {"a": 5.967, "c": 11.905}, "sites": [["Hf", "8c", 0, 0, 0.2423], ["Ni", "8d", 0.2506, 0.25, 0.125], ["Ga", "4a", 0, 0, 0], ["Sb", "4b", 0, 0, 0.5]], "relaxed_in": "r²SCAN", "starting_structure": "a calculated one from the Open Quantum Materials Database"}, "values": {"gap_slope_with_pressure_meV_per_GPa": 6.6, "gap_slope_with_log_volume_eV": -0.94, "least_direct_gap_slope_with_log_volume_eV": -0.94, "hydrostatic_bulk_modulus_GPa": 143}, "ground_state": {"method": "r²SCAN", "program": "dft", "energy_above_hull_meV_per_atom": 0, "band_gap_eV": 0.58, "band_gap_with_spin_orbit_eV": 0.51, "magnetic_order": "none"}, "notes_on_the_results": {"notes": ["With 2% less and more volume (steps of 0.02 in ln V), and the shape and atoms relaxed, the pressure changes by +2.98 and −2.73 GPa, which is a bulk modulus of 143 GPa. Each 1% of volume changes a by 0.33% and c by 0.34%.", "The r²SCAN gap changes by +19 meV when squeezed and by −19 meV when stretched, so dE/d ln V is −0.94 eV and dE/dP is 6.6 meV per GPa.", "The gap stays direct, so the least direct gap has nearly the same slope.", "A slope of under 1 eV in the volume is within the method's error, so even its sign is unsure."]}, "run_times": {"this_property": ["r²SCAN relaxation in a fixed cell, 5 runs (12 atoms, 200 k-points): from 13 s (1 step) to 18 s (3 steps) on 16 vCPUs (AMD EPYC), summing to 76 s.", "r²SCAN single point with band energies, 3 runs (12 atoms, bands at 37 k-points): from 26 s (147 k-points) to 32 s (5×5×5 k-mesh) on 4 vCPUs (AMD EPYC), summing to 90 s.", "Together these used 26 vCPU-minutes."]}}